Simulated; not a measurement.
{"formula": "Sc2NiZn16", "space_group": "R3m", "property": "relaxed structure and formation energy", "method": {"name": "r²SCAN", "program": "dft", "known_error": "On alloys and other crystals with few anions or none in our tests, it missed measured formation enthalpies by 0.05 eV per atom and volumes by 1.5% on average. Its competing phases and elements may have used any of our builds. Put on one zero, their energies agreed within 0.13 meV per atom in nine of ten, but about one magnetic run in fifty ended in another state."}, "notes": ["A learned potential took the relaxation's first steps, and DFT finished it. No distortion of lower symmetry was looked for, except any that an order of spins or orbitals brings, so the crystal may be unstable against one.", "The hull is built from a list of measured and predicted phases of these elements, in the same method. Most of those were relaxed by a learned potential and then loosely by DFT, which in a few left the potential's cell as it was.", "In our tests the cohesive energies of 22 transition metals missed by 0.4 eV per atom on average, and a compound carries its elements' errors in proportion.", "The states at the Fermi level are averaged over about 0.1 eV.", "A label such as Sc1 counts that element's sites, in the structure's order.", "The formation energy is relative to hcp Sc (ferromagnetic in r²SCAN, unlike the real metal; the moments lower that metal by about 40 meV per Sc atom), ferromagnetic fcc Ni and hcp Zn.", "Our list of phases has no other structure of this formula, so none was compared."], "values": {"formation_energy_eV_per_atom": -0.214, "energy_above_hull_meV_per_atom": 23, "cohesive_energy_eV_per_atom": 2.12, "band_gap_eV": 0.0, "states_at_fermi_level_per_eV_per_atom": 0.37, "unenhanced_sommerfeld_coefficient_mJ_per_K2_per_mol_of_atoms": 0.87, "density_g_per_cm3": 7.12, "volume_Å3_per_atom": 14.66, "magnetic_order": "none", "dimensions_of_bonding": 3, "is_polar": true, "nearest_neighbours_Å": {"Zn–Zn": 2.48, "Ni–Zn": 2.52, "Sc–Ni": 2.91, "Sc–Zn": 3.03}, "neighbours": {"Sc1": "19 Zn at 3.03 to 3.35 Å", "Sc2": "1 Ni at 2.91 Å and 18 Zn at 3.07 to 3.47 Å", "Ni": "13 Zn at 2.52 to 2.85 Å and 1 Sc at 2.91 Å", "Zn1": "1 Ni at 2.52 Å, 12 Zn (3 at 2.71, 3 at 2.82 and 6 at 2.86 Å) and 1 Sc at 3.03 Å", "Zn2": "9 Zn at 2.49 to 2.71 Å, 1 Ni at 2.59 Å and 2 Sc at 3.18 and 3.35 Å [icosahedron]", "Zn3": "8 Zn at 2.48 to 2.67 Å, 1 Ni at 2.75 Å and 3 Sc (2 at 3.13 and 1 at 3.47 Å)", "Zn4": "9 Zn at 2.48 to 2.82 Å and 3 Sc (1 at 3.14, 1 at 3.25 and 1 at 3.35 Å) [distorted icosahedron]", "Zn5": "9 Zn at 2.49 to 2.86 Å, 1 Ni at 2.85 Å and 2 Sc at 3.07 Å [distorted icosahedron]"}, "lowest_mixture_of_other_formulas": [{"formula": "Sc3Zn17", "space_group": "Im-3", "share_of_atoms": 0.702, "formation_energy_eV_per_atom": -0.263, "structure_is_from": "the Materials Project"}, {"formula": "Ni2Zn11", "space_group": "I-43m", "share_of_atoms": 0.212, "formation_energy_eV_per_atom": -0.168, "structure_is_from": "the Materials Project"}, {"formula": "Ni16Zn53", "space_group": "Cmce", "share_of_atoms": 0.086, "formation_energy_eV_per_atom": -0.201, "structure_is_from": "the Materials Project"}], "energy_above_that_mixture_meV_per_atom": 23}, "structure": {"cell": {"a": 8.679, "c": 12.806}, "sites": [["Sc", "3a", 0, 0, 0], ["Sc", "3a", 0, 0, 0.3391], ["Ni", "3a", 0, 0, 0.5664], ["Zn", "3a", 0, 0, 0.7635], ["Zn", "9b", 0.1624, 0.8376, 0.4985], ["Zn", "9b", 0.1649, 0.8351, 0.1493], ["Zn", "9b", 0.173, 0.827, 0.8483], ["Zn", "18c", 0.0384, 0.3714, 0.331]], "relaxed_in": "r²SCAN", "before_relaxation": {"source": "a calculated one from the Alexandria database", "space_group": "R3m", "cell": {"a": 8.808, "c": 13.027}, "sites": [["Sc", "3a", 0, 0, 0], ["Sc", "3a", 0, 0, 0.341], ["Ni", "3a", 0, 0, 0.5654], ["Zn", "3a", 0, 0, 0.7636], ["Zn", "9b", 0.1625, 0.8375, 0.4989], ["Zn", "9b", 0.1651, 0.8349, 0.1484], ["Zn", "9b", 0.1744, 0.8256, 0.8495], ["Zn", "18c", 0.0374, 0.3705, 0.3313]]}}, "notes_on_the_results": {"notes": ["The relaxed crystal is itself among the listed phases, one from Alexandria.", "No lower state came from starting with parallel or opposed spins."]}, "run_times": {"relaxation_and_ground_state": ["The learned potential PET-OMat, first guess at the structure, which DFT may not use (19 atoms): 11 s on 4 vCPUs (AMD EPYC).", "r²SCAN single point, 6 runs (19 atoms): from 23 s (112 k-points, light settings) to 49 s (112 k-points, spin-polarised, light settings) on 4 vCPUs (AMD EPYC), summing to 3.5 min.", "r²SCAN single point, 3 runs: from 16 s (19 atoms, 400 k-points) to 52 s (38 atoms, 64 k-points, spin-polarised, light settings) on 16 vCPUs (AMD EPYC), summing to 1.7 min.", "r²SCAN relaxation (19 atoms, 175 k-points, 5 steps): 20 s on 16 vCPUs (AMD EPYC).", "r²SCAN single point with band energies (19 atoms, 175 k-points, bands at 98 k-points): 28 s on 16 vCPUs (AMD EPYC).", "Together these used 55 vCPU-minutes."]}}